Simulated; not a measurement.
{"formula": "PbBiO2Cl", "space_group": "Cmcm", "property": "an insulator's gap by self-consistent GW, the same whatever the starting functional", "method": {"name": "QSGW, starting from the crystal as relaxed in r²SCAN", "program": "VASP 6.6.1; our DFT code", "as_run": ["QSGW, by VASP on top of our DFT code's G₀W₀, on the structure that r²SCAN relaxed in our DFT code, without spin–orbit coupling or phonons. Starting from HSE06, the levels and orbitals are iterated in both G and the screening."], "by_quantity": ["band gap, least direct gap: QSGW"], "in_general": "Quasiparticle self-consistent GW iterates the levels and orbitals until they reproduce themselves, so it doesn't depend on the starting functional. Its screening lacks the attraction between electrons and holes and is too weak, so its gaps were 0.55 eV wider than measured ones on average over 154 crystals (Großmann and colleagues, 2025). Spin–orbit coupling and phonons, which both narrow gaps, are left out. Our DFT code calculates the first step and VASP the further cycles. Our own scripts extrapolate the first step in plane waves and k-points, add the cycles' change, corrected for their coarse mesh, and interpolate onto denser bands."}, "notes": ["QSGW, by VASP on top of our DFT code's G₀W₀, on the structure that r²SCAN relaxed in our DFT code, without spin–orbit coupling or phonons. Starting from HSE06, the levels and orbitals are iterated in both G and the screening."], "values": {"band_gap_by_QSGW_in_eV": 4.34, "least_direct_gap_by_QSGW_in_eV": 4.43}, "structure": {"cell": {"a": 5.649, "b": 12.501, "c": 5.592}, "sites": [["Pb", "4c", 0, 0.1064, 0.25], ["Bi", "4c", 0, 0.4118, 0.25], ["O", "8e", 0.2634, 0, 0], ["Cl", "4c", 0, 0.7549, 0.25]], "relaxed_in": "r²SCAN", "starting_structure": "a measured one from the Crystallography Open Database"}, "notes_on_the_results": {"notes": ["Band gap by QSGW: 4.34 eV, indirect, from a point near k = (0.58, 0, 0.42) to Γ. The least direct gap is 4.43 eV, at Γ. Here k is in the reciprocal axes of the conventional cell.", "Between the two edge states HSE06 gives a gap of 3.09 eV, one step of GW from it gives 3.87 and QSGW gives 4.34.", "Spin–orbit coupling narrows r²SCAN's gap by 0.19 eV, which isn't included."], "on_the_method": {"caveats": ["The numerical error is about ±0.12 eV, its largest part from the first step's extrapolations."], "uncertainty_of_the_calculation": {"band gap": "0.12 eV"}}}, "run_times": {"this_calculation": ["Our DFT code, G₀W₀@HSE06 quasiparticle energies with their ground state (10 atoms, 15 k-points, 496 bands, 100 eV screening cutoff): 32 s on 4 vCPUs (AMD EPYC).", "Our DFT code, G₀W₀@HSE06 quasiparticle energies with their ground state (10 atoms, 36 k-points, 496 bands, 100 eV screening cutoff): 32 s on 16 vCPUs (AMD EPYC).", "Our DFT code, G₀W₀@r²SCAN quasiparticle energies with their ground state, 3 runs (10 atoms, 4 k-points): from 7 s (496 bands, 100 eV screening cutoff) to 23 s (1,014 bands, 165 eV screening cutoff) on 4 vCPUs, summing to 42 s.", "Our DFT code, G₀W₀@r²SCAN quasiparticle energies with their ground state (10 atoms, 4 k-points, 1,944 bands, 260 eV screening cutoff): 27 s on 16 vCPUs (AMD EPYC).", "Our DFT code, r²SCAN single point with band energies, 2 runs (10 atoms, 48 k-points): 5 s (bands at 2 k-points) and 6 s (bands at 13 k-points) on 4 vCPUs (AMD EPYC).", "Our DFT code, r²SCAN+SOC single point with band energies (10 atoms, 48 k-points, with a search for the band edges over many further k-points): 24 s on 16 vCPUs (AMD EPYC)."]}}